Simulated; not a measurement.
{"formula": "AgPd4O8", "space_group": "R-3m", "property": "relaxed structure and formation energy", "method": {"name": "r²SCAN", "program": "dft", "known_error": "On oxides and halides in our tests, it missed measured formation enthalpies by 0.07 eV per atom and volumes by 1% on average. Its competing phases and elements may have used any of our builds. Put on one zero, their energies agreed within 0.13 meV per atom in nine of ten, but about one magnetic run in fifty ended in another state."}, "notes": ["A learned potential took the relaxation's first steps, and DFT finished it. No distortion of lower symmetry was looked for, except any that an order of spins or orbitals brings, so the crystal may be unstable against one.", "The hull is built from a list of measured and predicted phases of these elements, in the same method. Most of those were relaxed by a learned potential and then loosely by DFT, which in a few left the potential's cell as it was.", "In our tests the cohesive energies of 22 transition metals missed by 0.4 eV per atom on average, and a compound carries its elements' errors in proportion.", "The states at the Fermi level are averaged over about 0.1 eV.", "A label such as Pd1 counts that element's sites, in the structure's order.", "The formation energy is relative to fcc Ag, fcc Pd (ferromagnetic in r²SCAN, unlike the real metal; the moments lower that metal by about 10 meV per Pd atom) and O₂ molecules.", "Our list of phases has no other structure of this formula, so none was compared.", "Without a U, r²SCAN can turn an insulating oxide or halide with moments into a metal.", "r²SCAN can give a metal moments that are too large, or that the real one lacks, and can choose the wrong order."], "caution": "Some of these results are doubtful; see the notes after them.", "structure": {"cell": {"a": 6.13, "c": 16.773}, "sites": [["Ag", "3a", 0, 0, 0], ["Pd", "3b", 0, 0, 0.5], ["Pd", "9d", 0.5, 0, 0.5], ["O", "6c", 0, 0, 0.2253], ["O", "18h", 0.1582, 0.8418, 0.1054]], "relaxed_in": "r²SCAN", "before_relaxation": {"source": "a calculated one from the Alexandria database", "space_group": "R-3m", "cell": {"a": 6.229, "c": 16.944}, "sites": [["Ag", "3a", 0, 0, 0], ["Pd", "3b", 0, 0, 0.5], ["Pd", "9d", 0.5, 0, 0.5], ["O", "6c", 0, 0, 0.2255], ["O", "18h", 0.1592, 0.8408, 0.1054]]}}, "values": {"formation_energy_eV_per_atom": -0.393, "energy_above_hull_meV_per_atom": 87, "cohesive_energy_eV_per_atom": 3.62, "band_gap_eV": 0.0, "states_at_fermi_level_per_eV_per_atom": 0.18, "unenhanced_sommerfeld_coefficient_mJ_per_K2_per_mol_of_atoms": 0.41, "density_g_per_cm3": 6.04, "volume_Å3_per_atom": 13.99, "magnetic_order": "ferromagnetic", "kind_of_order_is_decided_in_this_method": true, "net_moment_μB_per_formula_unit": 1.0, "dimensions_of_bonding": 3, "is_polar": false, "nearest_neighbours_Å": {"Pd–O": 2.01, "Ag–O": 2.44}, "neighbours": {"Ag": "6 O at 2.44 Å", "Pd1": "6 O at 2.12 Å [PdO₆ octahedron, angles 81 to 99°]", "Pd2": "6 O (4 at 2.01 and 2 at 2.02 Å) [PdO₆ octahedron, angles 81 to 99°]", "O1": "3 Pd at 2.02 Å", "O2": "3 Pd (2 at 2.01 and 1 at 2.12 Å) and 1 Ag at 2.44 Å"}, "shortest_distances_of_other_pairs_Å": {"Pd–Pd": 3.06, "Ag–Pd": 3.31}, "lowest_mixture_of_other_formulas": [{"formula": "AgPd3O6", "space_group": "Cmmm", "share_of_atoms": 0.769, "formation_energy_eV_per_atom": -0.489, "structure_is_from": "OQMD"}, {"formula": "PdO2", "space_group": "Pnnm", "share_of_atoms": 0.231, "formation_energy_eV_per_atom": -0.449, "structure_is_by_analogy": true}], "energy_above_that_mixture_meV_per_atom": 87}, "notes_on_the_results": {"notes": ["Through its 6 O, Ag shares edges with 6 Pd, and corners with 6 Pd. Through its 6 O, Pd1 shares edges with 6 Pd, and corners with 6 Ag. Through its 6 O, Pd2 shares edges with 2 Ag and 6 Pd.", "The Pd ions lie on a symmetry axis and, by a rough count from the net moment, may have their d level partly filled. Uniform strains that split it led to no clearly lower state, but no run started from a Jahn–Teller distortion that alternates from ion to ion. So r²SCAN could have missed a gap that needs such a distortion, or an order of the orbitals or charges.", "Its Fermi level lies about 0.7 eV above a gap of about 0.5 eV, with 1 electron between them for every 13 atoms."]}, "run_times": {"relaxation_and_ground_state": ["The learned potential PET-MAD, first guess at the structure, which DFT may not use (13 atoms): 14 s on 4 vCPUs (AMD EPYC).", "r²SCAN single point, 16 runs: from 7 s (13 atoms, 100 k-points, light settings) to 22 s (26 atoms, 50 k-points, spin-polarised, light settings) on 4 vCPUs (AMD EPYC), summing to 3.4 min.", "r²SCAN single point, 7 runs (spin-polarised): from 8 s (13 atoms, 448 k-points) to 43 s (52 atoms, 128 k-points) on 16 vCPUs (AMD EPYC), summing to 2.3 min.", "r²SCAN relaxation (13 atoms, 6×6×6 k-mesh, spin-polarised, 8 steps): 21 s on 16 vCPUs (AMD EPYC).", "r²SCAN single point with band energies, 2 runs (13 atoms, 8×8×8 k-mesh, spin-polarised): 15 s (bands at 38 k-points) and 22 s (bands at 162 k-points) on 16 vCPUs (AMD EPYC).", "Together these used 66 vCPU-minutes."]}}